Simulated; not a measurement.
{"formula": "La2ScPt4Si3", "space_group": "P-4m2", "property": "electric field gradients and quadrupole couplings", "method": {"name": "r²SCAN", "program": "dft", "known_error": "These runs use's own PAW data, which differ from the ground state's."}, "notes": ["The gradients are for atoms at rest. Vzz is the tensor's principal value of largest size. A coupling is the size of eQVzz/h, for the isotope's tabulated quadrupole moment Q (Stone, IAEA, INDC(NDS)-0833, 2021). A site's number counts its element's sites in the structure's order.", "Spin–orbit coupling is left out, which can move the gradients at and beside Pt. In our tests it moved some heavy elements' by next to nothing, and Bi's in Bi₂Se₃ by over half."], "caution": "Some of these results are doubtful; see the notes after them.", "structure": {"cell": {"a": 4.314, "c": 10.329}, "sites": [["La", "2g", 0, 0.5, 0.2606], ["Sc", "1a", 0, 0, 0], ["Pt", "1c", 0.5, 0.5, 0.5], ["Pt", "1d", 0, 0, 0.5], ["Pt", "2g", 0, 0.5, 0.8558], ["Si", "1b", 0.5, 0.5, 0], ["Si", "2g", 0, 0.5, 0.6217]], "relaxed_in": "r²SCAN", "starting_structure": "a calculated one from the Alexandria database"}, "values": {"sites": {"La": {"Vzz_1e21_V_per_m2": 8.65, "asymmetry": 0.29, "isotope": "139La", "quadrupole_coupling_size_MHz": 43.1, "highest_NQR_line_MHz": 9.15}, "Sc": {"Vzz_1e21_V_per_m2": 4.11, "asymmetry": 0.0, "isotope": "45Sc", "quadrupole_coupling_size_MHz": 21.9, "highest_NQR_line_MHz": 4.69}, "Pt1": {"Vzz_1e21_V_per_m2": 2.77, "asymmetry": 0.0, "Vzz_axis": "along c"}, "Pt2": {"Vzz_1e21_V_per_m2": -0.56, "asymmetry": 0.0, "Vzz_axis": "along c"}, "Pt3": {"Vzz_1e21_V_per_m2": 38.2, "asymmetry": 0.33, "Vzz_axis": "at right angles to c"}, "Si1": {"Vzz_1e21_V_per_m2": 1.36, "asymmetry": 0.0}, "Si2": {"Vzz_1e21_V_per_m2": -0.87, "asymmetry": 0.26}}}, "ground_state": {"method": "r²SCAN", "program": "dft", "energy_above_hull_meV_per_atom": 66, "magnetic_order": "none"}, "notes_on_the_results": {"notes": ["At Pt2, a coarser mesh of k-points changes the gradient by 10%.", "By Löwdin's projections in the DFT code, Pt1's d orbitals hold 8.99 electrons, and dxy + dx²−y² − (dxz + dyz)/2 − dz² is 0.00, with z along the axis of Vzz; Pt2's d orbitals hold 8.98 electrons, and dxy + dx²−y² − (dxz + dyz)/2 − dz² is 0.00, with z along the axis of Vzz; Pt3's d orbitals hold 8.95 electrons, and dxy + dx²−y² − (dxz + dyz)/2 − dz² is −0.01, with z along the axis of Vzz. These counts move charge from anions to cations, so they compare only between sites with like neighbours, and to about 0.03 electron. A positive imbalance makes Vzz more positive, but uneven p orbitals, which aren't counted, often outweigh it.", "The gradient at Pt1, Pt2 and Pt3 is what is left of large parts that cancel.", "At La, Sc, Si1 and Si2, a coarser mesh of k-points may change the gradient by up to a quarter, or by 0.04 × 10²¹ V/m² where it is small.", "We haven't compared a gradient at Pt1, Pt2 and Pt3 with measurement, so the known error doesn't cover it."]}, "run_times": {"this_property": ["r²SCAN single point with electric field gradients (10 atoms, 2,048 k-points): 2.3 min on 4 vCPUs (Intel Xeon).", "r²SCAN single point with electric field gradients on a coarser k-mesh as a check (10 atoms, 968 k-points): 43 s on 4 vCPUs (Intel Xeon).", "r²SCAN single point (10 atoms, 486 k-points): 36 s on 4 vCPUs (AMD EPYC).", "Together these used 14 vCPU-minutes."]}}